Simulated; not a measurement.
{"formula": "CuCoS2", "space_group": "P2_1/m", "property": "Bader charges", "method": {"name": "r²SCAN, with Bader's analysis of the density", "program": "our DFT code", "known_error": "In our tests on over 100 crystals, our DFT code's and VASP's mean charges of an element differed by 0.01 e in the median, and by about 0.3 e at most, in perchlorates, where our DFT code's match a calculation with all the electrons."}, "notes": ["A Bader charge is not an oxidation state: in a salt it's usually smaller, and in an alloy it also counts how the atoms share the space.", "Our own script averages the atoms' charges, and gives any maximum of the density on a bond between two like atoms of a non-metal or metalloid to those atoms.", "The remaining notes are on the crystal's structure and ground state.", "r²SCAN puts Cu's and Ag's filled d levels too high, so such a compound's gap is typically 0.6 to 1.1 eV too narrow, and can close."], "structure": {"cell": {"a": 5.817, "b": 3.355, "c": 6.847, "beta": 106.46}, "sites": [["Cu", "2e", 0.1996, 0.25, 0.0021], ["Co", "2e", 0.7503, 0.25, 0.4941], ["S", "2e", 0.1367, 0.25, 0.6774], ["S", "2e", 0.3528, 0.25, 0.3268]], "relaxed_in": "r²SCAN", "starting_structure": "a calculated one from the Alexandria database"}, "values": {"mean_charges_e": {"Cu": 0.4, "Co": 0.82, "S": -0.61}, "mean_basin_volumes_Å3": {"Cu": 17.5, "Co": 9.1, "S": 18.8}}, "ground_state": {"method": "r²SCAN", "program": "our DFT code", "energy_above_hull_meV_per_atom": 58, "magnetic_order": "none"}, "run_times": {"this_property": ["Our DFT code, r²SCAN single point with Bader charges (8 atoms, 280 k-points): 26 s on 4 vCPUs (AMD EPYC)."]}}